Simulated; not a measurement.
{"formula": "Ti3Al", "space_group": "Pm-3m", "property": "orbital make-up of the electronic states", "method": {"name": "r²SCAN, with Löwdin's projections of the states", "program": "our DFT code", "known_error": "In our tests on 61 crystals, our DFT code and VASP agreed within 0.05 eV on a centre and 1 point on a share nine times in ten, but another choice of orbitals often changes a share by 10 to 60% of itself, and typically moves a centre by 0.1 eV, or by 0.3 for an early metal's d and 0.7 for a metal's p."}, "notes": ["Our DFT code projects the states on free atoms' orbitals, made orthogonal by Löwdin's method, and our own script averages over energy, so counts and shares are approximate.", "A shell's centre is the mean energy of the middle 80% of its filled states, over all its element's atoms, and its marks are the means around their 10% and 90% points. Its count includes its share of the bonds, so a formally empty shell has one too.", "Energies are from the Fermi level, and states are counted down to −17 eV. A shell may have gaps between its marks, so its centre is a mean and needn't be a level. Weight in a distant band can pull a mark far out, and the centre too.", "Densities of states are of both spins, and are converged to about 5%, except beside narrow peaks and in dips. Those at the Fermi level are averaged over about 0.1 eV, so beside a steep edge they take in its tail.", "The rest of the states lies in shells that aren't named, such as most elements' outer s, or in no orbital, as between the atoms. Most metals' empty p shells aren't projected on, so their neighbours' counts and shares take in part of that weight."], "caution": "The crystal's structure or ground state is in some doubt; see the notes after the results.", "values": {"filled_shells": {"Ti 3d": {"electrons_per_atom": 3.0, "centre_eV": -1.28, "lower_mark_eV": -3.2, "upper_mark_eV": -0.3}, "Al 3p": {"electrons_per_atom": 2.6, "centre_eV": -2.5, "lower_mark_eV": -4.4, "upper_mark_eV": -1.2}}, "states_at_the_fermi_level_per_eV_per_atom": 0.95, "mean_states_per_eV_per_atom_in_ranges_from_the_fermi_level": {"−1.5 to 0 eV": 0.98, "−0.3 to 0 eV": 0.97, "0 to 0.3 eV": 0.79, "0 to 1.5 eV": 0.95}, "shares_at_the_fermi_level_percent": {"Ti 3d": 85, "Al 3p": 5, "the rest": 10}, "states_at_the_fermi_level_per_eV_per_atom_of_its_element": {"Ti 3d": 1.08, "Al 3p": 0.17}}, "structure": {"cell": {"a": 4.048}, "sites": [["Ti", "3c", 0, 0.5, 0.5], ["Al", "1a", 0, 0, 0]], "relaxed_in": "r²SCAN", "starting_structure": "a calculated one from the Alexandria database"}, "ground_state": {"method": "r²SCAN", "program": "our DFT code", "energy_above_hull_meV_per_atom": 28, "magnetic_order": "antiferromagnetic"}, "notes_on_the_results": {"notes": ["Within 1.5 eV of the Fermi level the density of states, per eV and atom and averaged over about 0.1 eV, is highest (1.83) at +0.65 eV. It stays above half of that from +0.23 to +0.93 eV. Within 1.5 eV of the Fermi level it is lowest (0.23) at +1.15 eV.", "The remaining notes are on the crystal's structure and ground state.", "The crystal lies 28 meV per atom above another structure of this formula, one from the Materials Project in space group P6_3/mmc.", "DFT often gives a metal weak moments that the real one lacks, so this one's may not be real.", "In its magnetic order, a distortion strains the crystal by up to 0.4%, which is averaged out in the structure that is given."]}, "run_times": {"this_property": ["Our DFT code, r²SCAN single point with density of states (8 atoms, 405 k-points, 2,048-point k-mesh for the density of states, spin-polarised): 13 s on 16 vCPUs (AMD EPYC)."]}}